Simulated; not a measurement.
{"formula": "Cu3P11", "space_group": "Cm", "property": "effective masses", "method": {"name": "r²SCAN without spin–orbit coupling or phonons, as the bare bands' conductivity masses, averaged over each edge's carriers at 300 K", "program": "The DFT code and BoltzTraP2 26.3.1", "known_error": "In our tests against HSE06 with spin–orbit coupling, r²SCAN's mean masses were 8% off for the electrons of 12 semiconductors and 13% off for the holes of nine, which were mostly too light."}, "notes": ["A carrier's mass is the harmonic mean over directions.", "The distance to the next band is the least at one k-point, among the states within 0.1 eV of the edge.", "Coordinates of k are in the reciprocal axes of the conventional cell."], "caution": "Some of these results are doubtful; see the notes after them.", "values": {"electron_mass_mₑ": 0.64, "electron_masses_by_direction_mₑ": {"at 11° from a": 0.48, "at 11° from the normal to the ab plane": 0.53, "along b": 1.3}, "electron_density_of_states_mass_mₑ": 2.1, "effective_density_of_conduction_states_at_300_K_per_cm3": 7.8e+19, "conduction_bottom_at": "near k = (0.32, 0.27, −0.38)", "distance_to_the_next_conduction_band_eV": 0.24, "hole_mass_mₑ": 0.49, "hole_masses_by_direction_mₑ": {"at 13° from c": 0.25, "along b": 0.66, "at 13° from the normal to the bc plane": 1.4}, "hole_density_of_states_mass_mₑ": 0.75, "effective_density_of_valence_states_at_300_K_per_cm3": 1.6e+19, "valence_top_at": "near k = (0.1, 0, 0.02)", "distance_to_the_next_valence_band_eV": 0.23}, "structure": {"cell": {"a": 12.616, "b": 7.239, "c": 6.336, "beta": 119.44}, "sites": [["Cu", "2a", 0, 0, 0], ["Cu", "2a", 0.2878, 0, 0.5656], ["Cu", "2a", 0.5789, 0, 0.3892], ["P", "2a", 0.0808, 0, 0.4247], ["P", "2a", 0.4724, 0, 0.9547], ["P", "2a", 0.7988, 0, 0.6075], ["P", "4b", 0.018, 0.2535, 0.5199], ["P", "4b", 0.0679, 0.2624, 0.9092], ["P", "4b", 0.2573, 0.3433, 0.0419], ["P", "4b", 0.3245, 0.2651, 0.4191]], "relaxed_in": "r²SCAN", "starting_structure": "a calculated one from the Open Quantum Materials Database"}, "ground_state": {"method": "r²SCAN", "program": "dft", "energy_above_hull_meV_per_atom": 22, "magnetic_order": "none"}, "notes_on_the_results": {"notes": ["HSE06 puts the conduction bottom near k = (0.16, 0, −0.39), so the electrons' masses may differ from these.", "HSE06 puts the valence top at Γ, so the holes' masses may differ from these.", "The remaining notes are on the crystal's structure and ground state.", "At its size, the gap in r²SCAN is typically 20 to 40% too narrow, by our tests, and can be under half the real one."]}, "run_times": {"this_property": ["r²SCAN single point with band energies, 5 runs (14 atoms, 105 k-points): from 15 s (bands at 72 k-points) to 33 s (bands at 320 k-points) on 16 vCPUs (AMD EPYC), summing to 2.2 min.", "r²SCAN single point with band energies (14 atoms, 105 k-points, bands at 1 k-point): 24 s on 4 vCPUs (AMD EPYC).", "BoltzTraP2, band interpolation and Boltzmann transport (14 atoms, 5 bands, 550 irreducible k-points): 6 s on 4 vCPUs (AMD EPYC).", "Together these used 38 vCPU-minutes."]}}